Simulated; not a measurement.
{"formula": "MgZn5Al", "space_group": "Pnma", "property": "Bader charges", "method": {"name": "r²SCAN, with Bader's analysis of the density", "program": "our DFT code", "known_error": "In our tests on over 100 crystals, our DFT code's and VASP's mean charges of an element differed by 0.01 e in the median, and by about 0.3 e at most, in perchlorates, where our DFT code's match a calculation with all the electrons."}, "notes": ["Sites are numbered by element in the order of the structure's list, and are given only where an element's atoms differ by 0.05 e or more.", "A Bader charge is not an oxidation state: in a salt it's usually smaller, and in an alloy it also counts how the atoms share the space.", "Our own script averages the atoms' charges, and gives any maximum of the density on a bond between two like atoms of a non-metal or metalloid to those atoms.", "Electrons between the atoms, as in an electride, count as an atom's unless the density has a maximum there."], "values": {"mean_charges_e": {"Mg": 1.57, "Zn": -0.48, "Al": 0.83}, "charges_of_unlike_sites_e": {"Zn1": -0.5, "Zn2": -0.38, "Zn3": -0.75, "Zn4": -0.39}, "mean_basin_volumes_Å3": {"Mg": 7.0, "Zn": 17.8, "Al": 13.8}}, "structure": {"cell": {"a": 8.198, "b": 5.123, "c": 10.467}, "sites": [["Mg", "4c", 0.2419, 0.25, 0.0632], ["Zn", "4c", 0.0981, 0.25, 0.5189], ["Zn", "4c", 0.1889, 0.25, 0.7553], ["Zn", "4c", 0.4412, 0.25, 0.5901], ["Zn", "8d", 0.0637, 0.0085, 0.309], ["Al", "4c", 0.3627, 0.25, 0.3581]], "relaxed_in": "r²SCAN", "starting_structure": "a calculated one from the Alexandria database"}, "ground_state": {"method": "r²SCAN", "program": "our DFT code", "energy_above_hull_meV_per_atom": 46, "magnetic_order": "none"}, "run_times": {"this_property": ["Our DFT code, r²SCAN single point with Bader charges (28 atoms, 200 k-points): 53 s on 16 vCPUs (Intel Xeon)."]}}